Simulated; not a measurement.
{"formula": "Cr4CP2", "space_group": "P-62m", "property": "orbital make-up of the electronic states", "method": {"name": "r²SCAN, with Löwdin's projections of the states", "program": "our DFT code", "known_error": "In our tests on 61 crystals, our DFT code and VASP agreed within 0.05 eV on a centre and 1 point on a share nine times in ten, but another choice of orbitals often changes a share by 10 to 60% of itself, and typically moves a centre by 0.1 eV, or by 0.3 for an early metal's d and 0.7 for a metal's p."}, "notes": ["Our DFT code projects the states on free atoms' orbitals, made orthogonal by Löwdin's method, and our own script averages over energy, so counts and shares are approximate.", "A shell's centre is the mean energy of the middle 80% of its filled states, over all its element's atoms, and its marks are the means around their 10% and 90% points. Its count includes its share of the bonds, so a formally empty shell has one too.", "Energies are from the Fermi level, and states are counted down to −17 eV. A shell may have gaps between its marks, so its centre is a mean and needn't be a level. Weight in a distant band can pull a mark far out, and the centre too.", "Densities of states are of both spins, and are converged to about 5%, except beside narrow peaks and in dips. Those at the Fermi level are averaged over about 0.1 eV, so beside a steep edge they take in its tail.", "The rest of the states lies in shells that aren't named, such as most elements' outer s, or in no orbital, as between the atoms. Most metals' empty p shells aren't projected on, so their neighbours' counts and shares take in part of that weight.", "The remaining notes are on the crystal's structure and ground state.", "r²SCAN puts the magnetic metals Cr, Fe and Co too low in energy beside many of their compounds, so one that has been made can seem unstable, most of all where that element is among its competing phases.", "r²SCAN can give a metal moments that are too large, or that the real one lacks, and can choose the wrong order."], "caution": "The crystal's structure or ground state is in some doubt; see the notes after the results.", "values": {"filled_shells": {"Cr 3d": {"electrons_per_atom": 5.1, "centre_eV": -2.52, "lower_mark_eV": -6.2, "upper_mark_eV": -0.6}, "C 2p": {"electrons_per_atom": 3.3, "centre_eV": -4.59, "lower_mark_eV": -6.3, "upper_mark_eV": -2.5}, "P 3p": {"electrons_per_atom": 3.7, "centre_eV": -4.54, "lower_mark_eV": -6.7, "upper_mark_eV": -1.7}}, "states_at_the_fermi_level_per_eV_per_atom": 0.35, "mean_states_per_eV_per_atom_in_ranges_from_the_fermi_level": {"−1.5 to 0 eV": 0.77, "−0.3 to 0 eV": 0.42, "0 to 0.3 eV": 0.41, "0 to 1.5 eV": 0.6}, "shares_at_the_fermi_level_percent": {"Cr 3d": 83, "P 3p": 7, "C 2p": 4, "the rest": 6}, "states_at_the_fermi_level_per_eV_per_atom_of_its_element": {"Cr 3d": 0.51, "C 2p": 0.095, "P 3p": 0.08}}, "structure": {"cell": {"a": 9.398, "c": 3.245}, "sites": [["Cr", "3f", 0.1921, 0, 0], ["Cr", "3f", 0.4644, 0, 0], ["Cr", "6k", 0.2079, 0.7585, 0.5], ["C", "3g", 0.3367, 0, 0.5], ["P", "1b", 0, 0, 0.5], ["P", "2c", "1/3", "2/3", 0], ["P", "3f", 0.7153, 0, 0]], "relaxed_in": "r²SCAN", "starting_structure": "a guess, made by putting other elements into another crystal's structure, and relaxing or resizing it with learned potentials"}, "ground_state": {"method": "r²SCAN", "program": "our DFT code", "energy_above_hull_meV_per_atom": 26, "magnetic_order": "antiferromagnetic", "kind_of_order_is_decided_in_this_method": false}, "notes_on_the_results": {"notes": ["Within 1.5 eV of the Fermi level the density of states, per eV and atom and averaged over about 0.1 eV, is highest (1.21) at −0.90 eV. It stays above half of that from −2.48 to −0.38 eV, which reaches beyond those 1.5 eV. Within 1.5 eV of the Fermi level it is lowest (0.35) at the Fermi level.", "The remaining notes are on the crystal's structure and ground state.", "The magnetic order is undecided, since the lowest states are too close to rank with confidence.", "A non-collinear magnetic order, of which none was calculated, is likely to be lower.", "In its magnetic order, a distortion strains the crystal by up to 0.7% and shifts atoms by up to 0.05 Å, which is averaged out in the structure that is given."]}, "run_times": {"this_property": ["Our DFT code, r²SCAN single point with density of states (42 atoms, 132 k-points, 560-point k-mesh for the density of states, spin-polarised): 18 min on 16 vCPUs (AMD EPYC)."]}}